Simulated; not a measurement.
{"formula": "CsRb5ZnFeO5", "space_group": "Cm", "property": "altermagnetism and spin splitting", "method": {"name": "r²SCAN+U (U = 2.5 eV on Fe)", "program": "dft", "known_error": "Its classing of a given order agreed with a second analysis for all 137 antiferromagnets in our tests, so it is as sure as the calculated order and structure."}, "notes": ["The remaining notes are on the crystal's structure and ground state.", "In our tests on oxides, the gap in r²SCAN with a U missed measured ones by 0.5 eV on average, and was about as often too wide as too narrow.", "r²SCAN+U can choose the wrong magnetic order, or give one to a crystal that really has none."], "structure": {"cell": {"a": 7.145, "b": 11.93, "c": 6.926, "beta": 93.06}, "sites": [["Cs", "2a", 0, 0, 0], ["Rb", "2a", 0.3034, 0, 0.6193], ["Rb", "4b", 0.1547, 0.286, 0.7945], ["Rb", "4b", 0.1665, 0.2632, 0.3041], ["Zn", "2a", 0.8514, 0, 0.4988], ["Fe", "2a", 0.4541, 0, 0.1286], ["O", "2a", 0.6093, 0, 0.3615], ["O", "4b", 0.3627, 0.1351, 0.0242], ["O", "4b", 0.4602, 0.3624, 0.5676]], "relaxed_in": "r²SCAN+U (U = 2.5 eV on Fe)", "starting_structure": "a calculated one from the Open Quantum Materials Database"}, "values": {"is_altermagnet": false, "largest_spin_moment_within_a_sphere_μB": 3.23}, "ground_state": {"method": "r²SCAN+U", "program": "dft", "energy_above_hull_meV_per_atom": 0, "magnetic_order": "antiferromagnetic"}, "notes_on_the_results": {"notes": ["In the calculated order, spins are parallel out to 6.93 Å, and opposed in half of the Fe–Fe pairs at 6.95 Å and in all at 7.15 Å. The real crystal's pattern can be another.", "It isn't an altermagnet, since a translation takes one spin's atoms to the other's, which makes the two spins' bands the same at every k-point. None of the orders that were searched is one."]}}